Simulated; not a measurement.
{"formula": "Ta3VCr7Al", "space_group": "P3m1", "property": "relaxed structure and formation energy", "method": {"name": "r²SCAN", "program": "dft", "known_error": "On alloys and other crystals with few anions or none in our tests, it missed measured formation enthalpies by 0.05 eV per atom and volumes by 1.5% on average. Its competing phases and elements may have used any of our builds. Put on one zero, their energies agreed within 0.13 meV per atom in nine of ten, but about one magnetic run in fifty ended in another state."}, "notes": ["A learned potential took the relaxation's first steps, and DFT finished it. No distortion of lower symmetry was looked for, except any that an order of spins or orbitals brings, so the crystal may be unstable against one.", "The values with spin–orbit coupling rest on a further run, with no atom moved. All the others leave it out.", "The hull is built from a list of measured and predicted phases of these elements, in the same method. Most of those were relaxed by a learned potential and then loosely by DFT, which in a few left the potential's cell as it was.", "In our tests the cohesive energies of 22 transition metals missed by 0.4 eV per atom on average, and a compound carries its elements' errors in proportion.", "The states at the Fermi level are averaged over about 0.1 eV.", "A label such as Ta1 counts that element's sites, in the structure's order.", "Our list of phases has no other structure of this formula, so none was compared.", "r²SCAN puts the magnetic metals Cr, Fe and Co too low in energy beside many of their compounds, so one that has been made can seem unstable, most of all where that element is among its competing phases. In our tests, the formation energies of CoSb, Co₂P, Zr₂Co, HfCo₂, FeGe, FeSi and Cr₃Si lay about 0.1 to 0.2 eV per atom above measured ones, but those of Pt's alloys with Cr or Fe (CrPt₃, FePt, FePt₃ and Fe₃Pt) lay about as far below."], "values": {"formation_energy_eV_per_atom": 0.054, "energy_above_hull_meV_per_atom": 155, "cohesive_energy_eV_per_atom": 4.66, "band_gap_eV": 0.0, "states_at_fermi_level_per_eV_per_atom": 0.66, "unenhanced_sommerfeld_coefficient_mJ_per_K2_per_mol_of_atoms": 1.56, "density_g_per_cm3": 10.04, "volume_Å3_per_atom": 13.57, "magnetic_order": "none", "formation_energy_with_spin_orbit_eV_per_atom": 0.052, "band_gap_with_spin_orbit_eV": 0.0, "states_at_fermi_level_with_spin_orbit_per_eV_per_atom": 0.68, "dimensions_of_bonding": 3, "is_polar": true, "nearest_neighbours_Å": {"Cr–Cr": 2.37, "V–Cr": 2.45, "Ta–Cr": 2.83, "Cr–Al": 2.84}, "neighbours": {"Ta1": "9 Cr (3 at 2.84 and 6 at 2.86 Å), 3 V at 2.85 Å, 3 Al at 2.98 Å and 1 Ta at 3.02 Å", "Ta2": "12 Cr (3 at 2.83, 3 at 2.85 and 6 at 2.86 Å) and 4 Ta (3 at 2.97 and 1 at 3.02 Å)", "Ta3": "12 Cr (3 at 2.83 and 9 at 2.85 Å), 3 Ta at 2.97 Å and 1 Al at 2.98 Å", "V": "6 Cr (3 at 2.45 and 3 at 2.47 Å), 3 Ta at 2.85 Å and 3 Al at 2.85 Å [icosahedron]", "Cr1": "6 Cr (3 at 2.44 and 3 at 2.45 Å) and 6 Ta at 2.85 Å [icosahedron]", "Cr2": "5 Cr (2 at 2.37, 1 at 2.45 and 2 at 2.49 Å), 1 V at 2.47 Å, 5 Ta (1 at 2.83 and 4 at 2.86 Å) and 1 Al at 2.87 Å [icosahedron]", "Cr3": "5 Cr (2 at 2.38, 1 at 2.44 and 2 at 2.47 Å), 1 V at 2.45 Å, 4 Ta (1 at 2.83, 1 at 2.84 and 2 at 2.85 Å) and 2 Al at 2.84 Å [icosahedron]", "Al": "9 Cr (6 at 2.84 and 3 at 2.87 Å), 3 V at 2.85 Å and 4 Ta at 2.98 Å"}, "lowest_mixture_of_other_formulas": [{"formula": "Cr", "share_of_atoms": 0.5}, {"formula": "Ta2Al", "space_group": "P4_2/mnm", "share_of_atoms": 0.25, "formation_energy_eV_per_atom": -0.302, "structure_is_from": "the Materials Project"}, {"formula": "TaVCr", "space_group": "Imma", "share_of_atoms": 0.25, "formation_energy_eV_per_atom": -0.102, "structure_is_by_analogy": true}], "energy_above_that_mixture_meV_per_atom": 155}, "structure": {"cell": {"a": 4.855, "c": 7.98}, "sites": [["Ta", "1a", 0, 0, 0], ["Ta", "1a", 0, 0, 0.3786], ["Ta", "1b", "1/3", "2/3", 0.501], ["V", "1c", "2/3", "1/3", 0.9381], ["Cr", "1c", "2/3", "1/3", 0.4398], ["Cr", "3d", 0.496, 0.504, 0.1901], ["Cr", "3d", 0.8364, 0.1636, 0.6883], ["Al", "1b", "1/3", "2/3", 0.8739]], "relaxed_in": "r²SCAN", "before_relaxation": {"source": "a calculated one, made by putting other elements into a structure from the Materials Project or the Crystallography Open Database and relaxing it with the learned potential PET-OMat", "space_group": "P3m1", "cell": {"a": 4.877, "c": 8.013}, "sites": [["Ta", "1a", 0, 0, 0], ["Ta", "1a", 0, 0, 0.3793], ["Ta", "1b", "1/3", "2/3", 0.5036], ["V", "1c", "2/3", "1/3", 0.9381], ["Cr", "1c", "2/3", "1/3", 0.4408], ["Cr", "3d", 0.4962, 0.5038, 0.1911], ["Cr", "3d", 0.8369, 0.1631, 0.6894], ["Al", "1b", "1/3", "2/3", 0.8771]]}}, "notes_on_the_results": {"notes": ["The formation energy is relative to bcc Ta, bcc V, antiferromagnetic bcc Cr and fcc Al.", "No lower state came from starting with parallel or opposed spins."]}, "run_times": {"relaxation_and_ground_state": ["The learned potential PET-OMat, first guess at the structure, which DFT may not use (12 atoms): 7 s on 4 vCPUs (AMD EPYC).", "r²SCAN single point, 15 runs (12 atoms): from 16 s (320 k-points, light settings) to 68 s (288 k-points, spin-polarised, light settings) on 4 vCPUs (AMD EPYC), summing to 10 min.", "r²SCAN single point, 10 runs (spin-polarised, light settings): from 25 s (12 atoms, 320 k-points) to 2.5 min (24 atoms, 256 k-points) on 16 vCPUs (AMD EPYC), summing to 10 min.", "r²SCAN relaxation, 3 runs (12 atoms): from 11 s (288 k-points, 5 steps) to 38 s (243 k-points, spin-polarised, 9 steps) on 16 vCPUs (AMD EPYC), summing to 84 s.", "r²SCAN single point with band energies (12 atoms, 320 k-points, bands at 190 k-points): 19 s on 16 vCPUs (AMD EPYC).", "r²SCAN single point with density of states (12 atoms, 144 k-points, 1,152-point k-mesh for the density of states): 14 s on 16 vCPUs (AMD EPYC).", "r²SCAN+SOC single point with density of states (12 atoms, 144 k-points, 1,152-point k-mesh for the density of states): 40 s on 16 vCPUs (AMD EPYC).", "Together these used 4.1 vCPU-hours."]}}